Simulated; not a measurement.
{"formula": "PdSiS", "space_group": "Pca2_1", "property": "orbital make-up of the electronic states", "method": {"name": "r²SCAN, with Löwdin's projections of the states", "program": "our DFT code", "known_error": "In our tests on 61 crystals, our DFT code and VASP agreed within 0.05 eV on a centre and 1 point on a share nine times in ten, but another choice of orbitals often changes a share by 10 to 60% of itself, and typically moves a centre by 0.1 eV, or by 0.3 for an early metal's d and 0.7 for a metal's p."}, "notes": ["Our DFT code projects the states on free atoms' orbitals, made orthogonal by Löwdin's method, and our own script averages over energy, so counts and shares are approximate.", "A shell's centre is the mean energy of the middle 80% of its filled states, over all its element's atoms, and its marks are the means around their 10% and 90% points. Its count includes its share of the bonds, so a formally empty shell has one too.", "Energies are from the valence-band top, and states are counted down to −12 eV, or −17 for Si 3p and S 3p. A shell may have gaps between its marks, so its centre is a mean and needn't be a level. Weight in a distant band can pull a mark far out, and the centre too.", "The shares of the highest filled and the lowest empty state are means over any states that are degenerate with them. Those within 0.3 eV can differ, since a flatter band nearby can outweigh that state.", "The rest of the states lies in shells that aren't named, such as most elements' outer s, or in no orbital, as between the atoms. Most metals' empty p shells aren't projected on, so their neighbours' counts and shares take in part of that weight."], "structure": {"cell": {"a": 5.803, "b": 5.93, "c": 5.735}, "sites": [["Pd", "4a", 0.0128, 0.2396, 0], ["Si", "4a", 0.1024, 0.1325, 0.3948], ["S", "4a", 0.1123, 0.6414, 0.1029]], "relaxed_in": "r²SCAN", "starting_structure": "a calculated one from the Alexandria database"}, "values": {"filled_shells": {"Pd 4d": {"electrons_per_atom": 9.0, "centre_eV": -3.73, "lower_mark_eV": -5.7, "upper_mark_eV": -2.2}, "Si 3p": {"electrons_per_atom": 2.4, "centre_eV": -3.68, "lower_mark_eV": null, "upper_mark_eV": -0.9}, "S 3p": {"electrons_per_atom": 4.6, "centre_eV": -3.58, "lower_mark_eV": -6.8, "upper_mark_eV": -0.9}}, "shares_within_0.3_eV_of_the_valence_band_top_percent": {"S 3p": 53, "Si 3p": 28, "Pd 4d": 11, "the rest": 8}, "shares_within_0.3_eV_of_the_conduction_band_bottom_percent": {"Pd 4d": 34, "S 3p": 18, "Si 3p": 15, "the rest": 33}, "shares_of_the_highest_filled_state_percent": {"S 3p": 50, "Si 3p": 39, "Pd 4d": 5, "the rest": 5}, "shares_of_the_lowest_empty_state_percent": {"Pd 4d": 40, "S 3p": 12, "Si 3p": 11, "the rest": 37}}, "ground_state": {"method": "r²SCAN", "program": "our DFT code", "energy_above_hull_meV_per_atom": 154, "magnetic_order": "none"}, "notes_on_the_results": {"notes": ["Part of Si 3p lies far down, among the s bands, which pull its lower mark down to −9.3 eV, so that isn't given as a value.", "The remaining notes are on the crystal's structure and ground state.", "At its size, the gap in r²SCAN is typically 20 to 40% too narrow, by our tests, and can be under half the real one."]}, "run_times": {"this_property": ["Our DFT code, r²SCAN single point with density of states (12 atoms, 5×5×5 k-mesh, 10×10×10 k-mesh for the density of states): 35 s on 16 vCPUs (Intel Xeon)."]}}